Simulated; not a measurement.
{"series": "insertion in a surface bond, as the site's atoms change (reaction: GaCH₃(g) + H* → GaH(CH₃)*; crystal: Ge; face: (001)-2×1; cover of the other sites: H)", "what_changes": "the site's atoms", "about": "These values are gathered from the members' own records, and the series may have further members that aren't given here. A pair of members is compared in the methods that have both. The methods disagree on it if two put it in opposite orders, each by more than any stated margin, and it's otherwise too close to tell if one is within that margin. Signs are counted likewise. A percentage is null where the mean size is within the margin. Agreement between methods doesn't show that they're right.", "quantities": [{"quantity": "the adsorption energy, in eV", "methods_and_checks": [{"for": ["at a surface Ge atom"], "about": "Plane-wave PAW DFT on slabs in the DFT code, with no zero-point terms. A learned potential proposed the structures, r²SCAN+rVV10 converged them, and any other method is a single point on those. This sort of step hasn't been checked against measurements. Where 17 of our saddles' energies from the gas were set against experiments, mostly for small molecules on silicon and metals, r²SCAN+rVV10 was off by 0.38 eV on average (70% of their mean size), and too low in 16. On the same structures the error was 0.30 eV (55%) in rev-vdW-DF2, 0.28 eV (51%) in RPBE. RPBE has no dispersion term, so can put a state that dispersion binds, as it does a large adsorbed molecule, far too high. The methods' agreement is therefore also counted without it."}, {"for": ["at a surface Sn atom next to Ge"], "about": "Plane-wave PAW DFT on slabs in the DFT code, with no zero-point terms. A learned potential proposed the structures, r²SCAN+rVV10 converged them, and any other method is a single point on those. This sort of step hasn't been checked against measurements. Where 17 of our saddles' energies from the gas were set against experiments, mostly for small molecules on silicon and metals, r²SCAN+rVV10 was off by 0.38 eV on average (70% of their mean size), and too low in 16. On the same structures the error was 0.30 eV (55%) in rev-vdW-DF2, 0.28 eV (51%) in RPBE. RPBE has no dispersion term, so can put a state that dispersion binds, as it does a large adsorbed molecule, far too high. The methods' agreement is therefore also counted without it. A value “on a cluster” is a hybrid's on the slab, corrected to the named method on a cluster that is cut from it, and so isn't independent of that hybrid's."}], "members": [{"member": "at a surface Ge atom", "note": "Its own record lists a doubt.", "r²SCAN+rVV10": -0.6, "HSE06-D3(BJ)": -0.72, "rev-vdW-DF2": -0.53, "RPBE": -0.01, "ωB97M-V": -0.28}, {"member": "at a surface Sn atom next to Ge", "r²SCAN+rVV10": -0.51, "HSE06-D3(BJ)": -0.59, "rev-vdW-DF2": -0.4, "RPBE": 0.01, "ωB97M-V on a cluster": -0.38}], "agreement": {"margin": 0.03, "all methods but RPBE and ωB97M-V on a cluster": {"on_each_member's_sign": {"agree": 2, "disagree": 0}, "on_each_pair's_order": {"agree": 1, "disagree": 0}}, "all methods": {"on_each_member's_sign": {"agree": 0, "disagree": 0, "too_close_to_tell": 2}, "on_each_pair's_order": {"agree": 0, "disagree": 0, "too_close_to_tell": 1}}, "HSE06-D3(BJ) against r²SCAN+rVV10": {"on_each_member's_sign": {"agree": 2, "disagree": 0}, "on_each_pair's_order": {"agree": 1, "disagree": 0}, "mean_difference": -0.1, "mean_absolute_difference_as_percent_of_the_mean_size": 18.0, "mean_absolute_difference_in_changes_between_members_as_percent_of_their_mean_size": 44.4}, "rev-vdW-DF2 against r²SCAN+rVV10": {"on_each_member's_sign": {"agree": 2, "disagree": 0}, "on_each_pair's_order": {"agree": 1, "disagree": 0}, "mean_difference": 0.09, "mean_absolute_difference_as_percent_of_the_mean_size": 16.2, "mean_absolute_difference_in_changes_between_members_as_percent_of_their_mean_size": 44.4}, "RPBE against r²SCAN+rVV10": {"on_each_member's_sign": {"agree": 0, "disagree": 0, "too_close_to_tell": 2}, "on_each_pair's_order": {"agree": 0, "disagree": 0, "too_close_to_tell": 1}, "mean_difference": 0.555, "mean_absolute_difference_as_percent_of_the_mean_size": 100.0, "mean_absolute_difference_in_changes_between_members_as_percent_of_their_mean_size": 77.8}}}, {"quantity": "the reaction energy, in eV", "methods_and_checks": [{"for": ["at a surface Ge atom"], "about": "Plane-wave PAW DFT on slabs in the DFT code, with no zero-point terms. A learned potential proposed the structures, r²SCAN+rVV10 converged them, and any other method is a single point on those. This sort of step hasn't been checked against measurements. Where 17 of our saddles' energies from the gas were set against experiments, mostly for small molecules on silicon and metals, r²SCAN+rVV10 was off by 0.38 eV on average (70% of their mean size), and too low in 16. On the same structures the error was 0.30 eV (55%) in rev-vdW-DF2, 0.28 eV (51%) in RPBE. RPBE has no dispersion term, so can put a state that dispersion binds, as it does a large adsorbed molecule, far too high. The methods' agreement is therefore also counted without it."}, {"for": ["at a surface Sn atom next to Ge"], "about": "Plane-wave PAW DFT on slabs in the DFT code, with no zero-point terms. A learned potential proposed the structures, r²SCAN+rVV10 converged them, and any other method is a single point on those. This sort of step hasn't been checked against measurements. Where 17 of our saddles' energies from the gas were set against experiments, mostly for small molecules on silicon and metals, r²SCAN+rVV10 was off by 0.38 eV on average (70% of their mean size), and too low in 16. On the same structures the error was 0.30 eV (55%) in rev-vdW-DF2, 0.28 eV (51%) in RPBE. RPBE has no dispersion term, so can put a state that dispersion binds, as it does a large adsorbed molecule, far too high. The methods' agreement is therefore also counted without it. A value “on a cluster” is a hybrid's on the slab, corrected to the named method on a cluster that is cut from it, and so isn't independent of that hybrid's."}], "members": [{"member": "at a surface Ge atom", "note": "Its own record lists a doubt.", "r²SCAN+rVV10": -1.52, "HSE06-D3(BJ)": -1.49, "rev-vdW-DF2": -1.21, "RPBE": -0.82, "ωB97M-V": -1.25}, {"member": "at a surface Sn atom next to Ge", "r²SCAN+rVV10": -1.67, "HSE06-D3(BJ)": -1.68, "rev-vdW-DF2": -1.38, "RPBE": -1.01, "ωB97M-V on a cluster": -1.46}], "agreement": {"margin": 0.03, "all methods but RPBE and ωB97M-V on a cluster": {"on_each_member's_sign": {"agree": 2, "disagree": 0}, "on_each_pair's_order": {"agree": 1, "disagree": 0}}, "all methods": {"on_each_member's_sign": {"agree": 2, "disagree": 0}, "on_each_pair's_order": {"agree": 1, "disagree": 0}}, "HSE06-D3(BJ) against r²SCAN+rVV10": {"on_each_member's_sign": {"agree": 2, "disagree": 0}, "on_each_pair's_order": {"agree": 1, "disagree": 0}, "mean_difference": 0.01, "mean_absolute_difference_as_percent_of_the_mean_size": 1.3, "mean_absolute_difference_in_changes_between_members_as_percent_of_their_mean_size": 26.7}, "rev-vdW-DF2 against r²SCAN+rVV10": {"on_each_member's_sign": {"agree": 2, "disagree": 0}, "on_each_pair's_order": {"agree": 1, "disagree": 0}, "mean_difference": 0.3, "mean_absolute_difference_as_percent_of_the_mean_size": 18.8, "mean_absolute_difference_in_changes_between_members_as_percent_of_their_mean_size": 13.3}, "RPBE against r²SCAN+rVV10": {"on_each_member's_sign": {"agree": 2, "disagree": 0}, "on_each_pair's_order": {"agree": 1, "disagree": 0}, "mean_difference": 0.68, "mean_absolute_difference_as_percent_of_the_mean_size": 42.6, "mean_absolute_difference_in_changes_between_members_as_percent_of_their_mean_size": 26.7}}}]}